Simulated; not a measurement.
{"formula": "PbS", "space_group": "Fm-3m", "property": "surface energy and band edges", "of": {"face": "(2 1 0)", "termination": "half a plane of PbS, with PbS at 1.33 Å beneath it as cut"}, "method": {"name": "r²SCAN+rVV10 on a slab, with HSE06 for the band edges that are marked so", "program": "dft", "known_error": "In our tests on ten faces, ionisation energies were on average 0.4 eV off in HSE06 and 0.8 in r²SCAN, and up to 1.1 and 1.7 too low (MgO), and seven faces' affinities 0.3 and 0.4 eV off on average, and up to 0.9 and 1.2; the surface energy is untested."}, "notes": ["The cut leaves half of one plane on each side, and a face that ends in a whole plane can have very different values.", "The cut breaks 15.2 Pb–S (2.97 Å) bonds per nm², for the two new faces together.", "The slab is bare and stoichiometric. A learned potential (PET-OMat) chose its cut and starting positions, from which r²SCAN+rVV10 relaxed it, with its middle held. A reconstruction may have been missed.", "The remaining notes are on the crystal's structure and ground state.", "The ground state's two gaps alone don't show whether spin–orbit coupling has inverted the bands.", "Without spin–orbit coupling, the gap in r²SCAN+rVV10 of a compound of Pb, Bi or Po can be far wider than the real one, as it is in PbTe and Bi₂Te₃.", "With spin–orbit coupling a gap in r²SCAN+rVV10 is usually too narrow, unless the bands are inverted, so it needn't be nearer the real one than the gap without."], "caution": "Some of these results are doubtful; see the notes after them.", "values": {"surface_energy_J_per_m2": 0.5, "ionisation_energy_eV": 4.36, "electron_affinity_eV": 3.77, "ionisation_energy_hse06_eV": 4.43, "electron_affinity_hse06_eV": 3.63, "gap_at_face_eV": 0.59, "tensile_surface_stress_averaged_over_directions_N_per_m": 0.2, "outer_atoms_move_out_from_slab_middle_A": {"Pb": -0.14, "S": -0.2}}, "measured": ["Measured on PbS (Fm-3m): electron affinity 4.6 eV (300 K).", "Measured on PbS (Fm-3m): ionisation energy 5 eV (photoemission threshold)."], "structure": {"cell": {"a": 5.941}, "sites": [["Pb", "4a", 0, 0, 0], ["S", "4b", 0.5, 0.5, 0.5]], "relaxed_in": "r²SCAN+rVV10", "starting_structure": "a measured one from the Crystallography Open Database", "slab": {"atoms": 64, "thickness_A": 21.3, "surface_cell": {"a": 5.94, "b": 13.29, "gamma": 90.0}}}, "ground_state": {"method": "r²SCAN+rVV10", "program": "dft", "energy_above_hull_meV_per_atom": 0, "magnetic_order": "none"}, "notes_on_the_results": {"notes": ["The values leave out spin–orbit coupling, which takes the crystal's gap from 0.59 to 0.10 eV, and can move both band edges. If it inverts the bands, the real face may have states that cross the gap.", "Another cut of this face gives 0.45 J/m²."]}, "run_times": {"this_property": ["The learned potential PET-OMat, first guess at the structure, which DFT may not use (2 atoms): 7 s on 4 vCPUs (Intel Xeon).", "The learned potential PET-OMat, screening and relaxations of candidate slabs, 3 runs (at most 128 atoms): from 26 s (1 face) to 53 s (7 faces) on 16 vCPUs, summing to 1.9 min.", "r²SCAN+rVV10 relaxation in a fixed cell (10 atoms, 36 k-points, cell with vacuum, 3 steps): 33 s on 4 vCPUs (AMD EPYC).", "r²SCAN+rVV10 relaxation in a fixed cell, 7 runs (cell with vacuum): from 30 s (14 atoms, 36 k-points, 3 steps) to 7.2 min (64 atoms, 8 k-points, 5 steps) on 16 vCPUs, summing to 19 min.", "r²SCAN+rVV10 single point, 9 runs: from 4 s (2 atoms, 588 k-points) to 57 s (24 atoms, 9 k-points, cell with vacuum) on 4 vCPUs (AMD EPYC), summing to 2.6 min.", "r²SCAN+rVV10 single point, 7 runs (cell with vacuum): from 16 s (20 atoms, 28 k-points) to 2.0 min (64 atoms, 15 k-points) on 16 vCPUs, summing to 5.2 min.", "r²SCAN+rVV10 single point with band energies, 4 runs (cell with vacuum): from 9 s (14 atoms, 49 k-points, bands at 23 k-points) to 4.8 min (64 atoms, 15 k-points, bands at 18 k-points) on 16 vCPUs, summing to 7.0 min.", "r²SCAN+rVV10 single point with band energies (2 atoms, 7×7×7 k-mesh, bands at 1 k-point): 2 s on 4 vCPUs (AMD EPYC).", "HSE06 single point with band energies (2 atoms, 7×7×7 k-mesh, bands at 1 k-point): 7 s on 16 vCPUs (Intel Xeon).", "HSE06 single point, 4 runs (cell with vacuum): from 22 s (10 atoms, 16 k-points) to 98 min (48 atoms, 6 k-points) on 16 vCPUs, summing to 1.8 h.", "Together these used 38 vCPU-hours.", "These runs were for 4 cuts of its faces together."]}}